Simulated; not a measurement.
{"subject": "A step of wet etching: the Si–N bond of SiH–NH at a corner of the cage Si₄(NH)₆, whose other corners bear H, attacked in water by HF with H₃O⁺, with 3 further water molecules", "context": "The cluster is a free molecule that stands for one site of silicon nitride, with no lattice to hold it. The etchant is met in acidified HF. Clusters and etchants are crossed systematically, so this needn't be a workable etch, and one step's rate isn't a film's etch rate.", "cluster_smiles": "N1[SiH]2N[SiH]3N[SiH]1N[SiH:1](N2)[NH:2]3", "etchant_smiles": "[FH:3].[OH3+]", "numbered_atoms": "1 is the centre, 2 leaves it, and 3 or an atom like it attacks. Protons on N, O, S and halogens are free to move, so the names are of the starting forms.", "total_charge": 1, "method": {"search": "A learned potential (OrbMol-v2), with a correction for the solvent that we fitted to DFT, searched at random for the complexes, intermediates and saddles, with protons passing directly or by way of the other molecules. It kept only paths on which the named etchant breaks the named bond, though a water may bind the centre too, and which leave the cluster's other bonds whole. So an attack by another of the molecules, on another bond or on a capping group may be faster. Most of that search ran on a quicker network that we taught to copy the potential, which then refined the lowest. All structures are closed shells, so no path by way of radicals, or of the solid's own electrons and holes, was searched.", "structures_and_vibrations": "B3LYP-D4 in PySCF, in a C-PCM continuum of water with SMD's radii (but at least 2 Å for metals), then converged the lowest candidates, followed each saddle downhill to both its ends by relaxations in short steps, and gave the vibrations, by differences of its forces. Its basis is def2-SVP on H to F, and def2-TZVP on heavier atoms without the main groups' f functions, with diffuse functions on N, chalcogens and halogens. Every structure, vibration and energy here is from DFT or beyond. ", "energies": "Final energies are single points by PySCF, in the def2-TZVPD basis with density fitting, in SMD's continuum of water at 25 °C, with SMD18's radii for Br and I and at least 2 Å for each metal. Elements past Kr have def2's scalar-relativistic core potentials, and there is no other relativity, no spin–orbit coupling and no counterpoise correction. The second continuum is C-PCM, with 1.2 times the van der Waals radii (1.32 Å for H, and at least 2.4 Å for metals) and no surface tensions. The values in a vacuum are on the same structures. There most ions with two or more negative charges don't bind their last electrons, which only the basis holds in. CCSD(T) is a composite estimate of its basis limit in a vacuum, with ωB97M-V's solvation energy added: Hartree–Fock in quadruple zeta, MP2's correlation extrapolated from triple and quadruple zeta (both by PySCF), and Psi4's DLPNO-CCSD(T) less its local MP2 in triple zeta, with its normal cut-offs, but for a tight one on pairs and looser ones on triples. The bases are jun-cc-pV(n+d)Z for H, B to F and Al to Cl, cc-pwCVnZ for the d block, and aug-cc-pwCVnZ less its highest diffuse shell for the heavier p block, with core potentials from Cu on. The d block's outer cores and the heavier p block's d shells are correlated, and other cores are frozen. On 14 small reactions of ours, the local approximation was 0.014 eV (0.6% of their mean size) from canonical CCSD(T) on average, and at most 0.04 eV (3%), and bound every complex a little too weakly.", "charges_and_bond_orders": "Charges, Wiberg's bond orders (both in intrinsic atomic orbitals) and frontier levels are ωB97M-V's in SMD. Atoms are numbered by their lines in that point's own structure, and angles are in degrees.", "free_energies": "A free energy adds to each method's energy the zero-point and thermal terms of a rigid rotor and harmonic oscillator, with Grimme's free-rotor entropy for soft modes, at 1 mol/L. Each state is the lowest arrangement that was found for it, with no symmetry number or entropy of conformers, so values are for one bond. Changes of conformer and of hydrogen bonds, the moves of protons away from an intermediate's centre or within the reactants' and products' complexes, and a metal's uptake of water are all taken to be fast.", "barriers_and_rates": "The barrier is the largest rise in free energy along the path, from the separate reactants, their complex, or any intermediate that is reached before that rise's top. B3LYP-D4, with estimated thermal terms, judges which minima off the path are so reached. But where such a minimum seemed deep enough to raise the barrier, and its way in lay within about 30 kJ/mol of that top, ωB97M-V at 25 °C settles it for all methods. Every method's barrier is along the path that is lowest by ωB97M-V, which needn't be its own lowest. Rates are Eyring's, with no tunnelling or recrossing. The continuum is that of pure water at 25 °C at every temperature, which is a rough stand-in for a hot or concentrated bath, and its own entropy is counted in the energy. Bringing molecules together costs a gas's entropy here, so a barrier from the separate reactants probably grows too fast with temperature, by roughly 15 kJ/mol in 100 K, and these rates give no reliable activation energy."}, "known_errors": "These calculations missed their check against measurements, in every method. On 31 measured rates of molecules in water, ωB97M-V's barriers are 13 kJ/mol (17%) off on average, which is over a hundredfold in rate. It orders 49 of 53 clearly different pairs of molecules' rates rightly, but its differences are about as far off as the measured ones are large. Against 19 etch rates of Si, Ge and their compounds, each taken as one site's barrier, it's 27 kJ/mol (30%) off, and orders only 16 of 21 clear pairs rightly, so it doesn't predict selectivities. Its 22 activation energies are 30 kJ/mol (51%) too low on average. No molecule tested an oxidation, fluoride's attack on Si, or any bond of Si or Ge but Si–O, and nothing tested HfO₂, ZrO₂, a low-k film or any III–V compound but AlN. For Si–N bonds, ωB97M-V's barriers are 38 kJ/mol (40%) too low on average against six etch rates of silicon nitride, and they wrongly make it faster than silica in dilute HF. In our own tests, three new searches in place of the one, with an earlier and less thorough way of following them up, moved 102 barriers by 4 kJ/mol (6%) on average, 13 of them by over 10, and by at most 26. Converging and vibrating the structures again in a triple-zeta basis on every atom moved 21 smaller cases' barriers by 1.2 kJ/mol (1.4%) on average, and by at most 4. The forces leave out the grid's response. Adding it, on a finer grid, moved 34 structures' free energies by 0.3 kJ/mol on average (0.4% of a typical barrier), and by at most 3.", "separate_reactants": {"about": "The zero of every level is the cluster alone at 1 mol/L, and the etchant together with its waters at 1 mol/L, each in the continuum. That leaves out the coming together of HF and H₃O⁺ from a dilute bath, whose free energy is +21 kJ/mol by ωB97M-V at 1 mol/L, from three waters round each.", "cluster": {"centre": "Si8", "centre's_charge": 1.47, "centre's_neighbours": [{"atoms": "Si8–N10", "group": "NH(Si), which leaves", "length_ang": 1.748, "bond_order": 0.76, "charge": -1.2, "hydrogen_bonds_accepted": 0}, {"atoms": "Si8–N7", "group": "NH(Si)", "length_ang": 1.74, "bond_order": 0.8, "charge": -1.2, "hydrogen_bonds_accepted": 0, "angle_from_the_leaving_atom": 106}, {"atoms": "Si8–N9", "group": "NH(Si)", "length_ang": 1.754, "bond_order": 0.75, "charge": -1.2, "hydrogen_bonds_accepted": 0, "angle_from_the_leaving_atom": 108}, {"atoms": "Si8–H18", "group": "H", "length_ang": 1.475, "bond_order": 0.9, "charge": -0.16, "angle_from_the_leaving_atom": 112}], "highest_filled_eV": -9.244, "lowest_empty_eV": 0.757}, "etchant_with_its_waters": {"molecules": "HF + H₃O⁺ + 3 H₂O", "highest_filled_eV": -12.274, "imaginary_modes_counted_as_real_per_cm": ["30i"]}}, "mechanism": "associative: the centre takes a new group, and the bond breaks afterwards", "lowest_path_found": [{"point": "the reactants' complex", "molecules": "Si₄H₁₁N₆⁺ + HF + 4 H₂O", "free_energy_at_25_C_kJ_per_mol": {"ωB97M-V": -20.0, "PBE0-D3(BJ)": -27.0, "r²SCAN-D4": -21.2, "LC-ωPBE-D3(BJ)": -26.2, "ωB97M-V in C-PCM": -24.0}, "energy_without_thermal_terms_by_ωB97M-V_kJ_per_mol": -87.1, "centre": "Si8", "centre's_charge": 1.5, "centre's_neighbours": [{"atoms": "Si8–N10", "group": "NH₂(Si), which leaves", "length_ang": 1.868, "bond_order": 0.58, "charge": -0.95, "hydrogen_bonds_accepted": 0}, {"atoms": "Si8–N7", "group": "NH(Si)", "length_ang": 1.702, "bond_order": 0.86, "charge": -1.19, "hydrogen_bonds_accepted": 0, "angle_from_the_leaving_atom": 103}, {"atoms": "Si8–N9", "group": "NH(Si)", "length_ang": 1.726, "bond_order": 0.8, "charge": -1.18, "hydrogen_bonds_accepted": 1, "angle_from_the_leaving_atom": 104}, {"atoms": "Si8–H23", "group": "H", "length_ang": 1.465, "bond_order": 0.92, "charge": -0.12, "angle_from_the_leaving_atom": 108}]}, {"point": "saddle 1", "what": "Between the two ends of its descents, Si8–F11 forms, H26 moves from F11 to O15, H33 moves from O14 to N1 and H35 moves from O15 to O14.", "unstable_mode_per_cm": "157i", "that_mode_mostly_changes": ["Si8–F11", "O15–H26", "F11–H26"], "free_energy_at_25_C_kJ_per_mol": {"ωB97M-V": -23.4, "PBE0-D3(BJ)": -27.3, "r²SCAN-D4": -23.1, "LC-ωPBE-D3(BJ)": -30.0, "ωB97M-V in C-PCM": -27.7}, "energy_without_thermal_terms_by_ωB97M-V_kJ_per_mol": -85.4, "note": "By ωB97M-V, with the thermal terms, it lies under a neighbouring minimum, and so is no barrier from that side.", "centre": "Si8", "centre's_charge": 1.48, "centre's_neighbours": [{"atoms": "Si8–N10", "group": "NH₂(Si), which leaves", "length_ang": 1.893, "bond_order": 0.55, "charge": -0.96, "hydrogen_bonds_accepted": 0}, {"atoms": "Si8–N7", "group": "NH(Si)", "length_ang": 1.726, "bond_order": 0.81, "charge": -1.19, "hydrogen_bonds_accepted": 0, "angle_from_the_leaving_atom": 99}, {"atoms": "Si8–N9", "group": "NH(Si)", "length_ang": 1.744, "bond_order": 0.76, "charge": -1.17, "hydrogen_bonds_accepted": 1, "angle_from_the_leaving_atom": 99}, {"atoms": "Si8–F11", "group": "FH", "length_ang": 2.334, "bond_order": 0.16, "charge": -0.58, "hydrogen_bonds_accepted": 0, "angle_from_the_leaving_atom": 172}, {"atoms": "Si8–H23", "group": "H", "length_ang": 1.46, "bond_order": 0.9, "charge": -0.14, "angle_from_the_leaving_atom": 99}], "other_changing_bonds": [{"atoms": "F11–H26", "length_ang": 1.112, "bond_order": 0.43}, {"atoms": "O15–H26", "length_ang": 1.239, "bond_order": 0.39}]}, {"point": "intermediate 1", "what": "an adduct", "molecules": "Si₄H₁₂N₆F⁺ + 4 H₂O", "free_energy_at_25_C_kJ_per_mol": {"ωB97M-V": -91.0, "PBE0-D3(BJ)": -88.1, "r²SCAN-D4": -85.1, "LC-ωPBE-D3(BJ)": -93.8, "ωB97M-V in C-PCM": -98.1}, "energy_without_thermal_terms_by_ωB97M-V_kJ_per_mol": -156.6, "centre": "Si8", "centre's_charge": 1.55, "centre's_neighbours": [{"atoms": "Si8–N10", "group": "NH₂(Si), which leaves", "length_ang": 2.186, "bond_order": 0.32, "charge": -0.97, "hydrogen_bonds_accepted": 0}, {"atoms": "Si8–N7", "group": "NH(Si)", "length_ang": 1.763, "bond_order": 0.71, "charge": -1.17, "hydrogen_bonds_accepted": 1, "angle_from_the_leaving_atom": 89}, {"atoms": "Si8–N9", "group": "NH(Si)", "length_ang": 1.746, "bond_order": 0.74, "charge": -1.19, "hydrogen_bonds_accepted": 0, "angle_from_the_leaving_atom": 88}, {"atoms": "Si8–F11", "group": "F", "length_ang": 1.707, "bond_order": 0.5, "charge": -0.61, "hydrogen_bonds_accepted": 1, "angle_from_the_leaving_atom": 172}, {"atoms": "Si8–H23", "group": "H", "length_ang": 1.469, "bond_order": 0.86, "charge": -0.19, "angle_from_the_leaving_atom": 80}]}, {"point": "saddle 2", "what": "Between the two ends of its descents, Si8–N10 breaks.", "unstable_mode_per_cm": "109i", "that_mode_mostly_changes": ["Si8–N10"], "free_energy_at_25_C_kJ_per_mol": {"ωB97M-V": -92.5, "PBE0-D3(BJ)": -86.9, "r²SCAN-D4": -85.3, "LC-ωPBE-D3(BJ)": -92.3, "ωB97M-V in C-PCM": -99.7}, "energy_without_thermal_terms_by_ωB97M-V_kJ_per_mol": -154.9, "note": "By ωB97M-V, with the thermal terms, it lies under a neighbouring minimum, and so is no barrier from that side.", "centre": "Si8", "centre's_charge": 1.58, "centre's_neighbours": [{"atoms": "Si8–N10", "group": "NH₂(Si), which leaves", "length_ang": 2.464, "bond_order": 0.2, "charge": -0.99, "hydrogen_bonds_accepted": 0}, {"atoms": "Si8–N7", "group": "NH(Si)", "length_ang": 1.73, "bond_order": 0.76, "charge": -1.19, "hydrogen_bonds_accepted": 0, "angle_from_the_leaving_atom": 85}, {"atoms": "Si8–N9", "group": "NH(Si)", "length_ang": 1.749, "bond_order": 0.74, "charge": -1.18, "hydrogen_bonds_accepted": 1, "angle_from_the_leaving_atom": 86}, {"atoms": "Si8–F11", "group": "F", "length_ang": 1.674, "bond_order": 0.54, "charge": -0.59, "hydrogen_bonds_accepted": 1, "angle_from_the_leaving_atom": 171}, {"atoms": "Si8–H23", "group": "H", "length_ang": 1.463, "bond_order": 0.86, "charge": -0.18, "angle_from_the_leaving_atom": 74}]}, {"point": "the products' complex", "molecules": "Si₄H₁₂N₆F⁺ + 4 H₂O", "free_energy_at_25_C_kJ_per_mol": {"ωB97M-V": -159.1, "PBE0-D3(BJ)": -155.3, "r²SCAN-D4": -157.2, "LC-ωPBE-D3(BJ)": -155.7, "ωB97M-V in C-PCM": -173.1}, "energy_without_thermal_terms_by_ωB97M-V_kJ_per_mol": -220.5, "centre": "Si8", "centre's_charge": 1.63, "centre's_neighbours": [{"atoms": "Si8–N10", "group": "NH₃(Si), which leaves", "length_ang": 6.271, "bond_order": 0, "charge": -0.8, "hydrogen_bonds_accepted": 0}, {"atoms": "Si8–N7", "group": "NH(Si)", "length_ang": 1.711, "bond_order": 0.82, "charge": -1.2, "hydrogen_bonds_accepted": 0}, {"atoms": "Si8–N9", "group": "NH(Si)", "length_ang": 1.711, "bond_order": 0.82, "charge": -1.2, "hydrogen_bonds_accepted": 0}, {"atoms": "Si8–F11", "group": "F", "length_ang": 1.635, "bond_order": 0.59, "charge": -0.6, "hydrogen_bonds_accepted": 0}, {"atoms": "Si8–H23", "group": "H", "length_ang": 1.473, "bond_order": 0.86, "charge": -0.2}]}], "barrier": {"at_25_C_kJ_per_mol": {"ωB97M-V": 0.0, "PBE0-D3(BJ)": 1.2, "r²SCAN-D4": 0.0, "LC-ωPBE-D3(BJ)": 1.5, "ωB97M-V in C-PCM": 0.0}, "range_over_the_methods_kJ_per_mol": 1.5, "note": "By ωB97M-V the free energy only falls along this path."}, "rates": [{"celsius": 25, "barrier_by_ωB97M-V_kJ_per_mol": 0.0, "log10_of_the_rate_per_second_with_1_mol_per_L_of_etchant_with_its_parts_together": {"ωB97M-V": 12.8, "PBE0-D3(BJ)": 12.6, "r²SCAN-D4": 12.8, "LC-ωPBE-D3(BJ)": 12.5, "ωB97M-V in C-PCM": 12.8}}, {"celsius": 80, "barrier_by_ωB97M-V_kJ_per_mol": 0.0, "log10_of_the_rate_per_second_with_1_mol_per_L_of_etchant_with_its_parts_together": {"ωB97M-V": 12.9, "PBE0-D3(BJ)": 12.7, "r²SCAN-D4": 12.9, "LC-ωPBE-D3(BJ)": 12.6, "ωB97M-V in C-PCM": 12.9}}], "another_path": {"mechanism": "direct: no adduct of the new group was found to lie on the path", "points": ["the reactants' complex", {"point": "saddle 3", "what": "Between the two ends of its descents, Si8–F11 forms, Si8–N10 breaks and H33 moves from O14 to O15.", "unstable_mode_per_cm": "120i", "that_mode_mostly_changes": ["Si8–F11"], "free_energy_at_25_C_kJ_per_mol": {"ωB97M-V": -20.8, "PBE0-D3(BJ)": -23.0, "r²SCAN-D4": -22.8, "LC-ωPBE-D3(BJ)": -25.8, "ωB97M-V in C-PCM": -23.9}, "energy_without_thermal_terms_by_ωB97M-V_kJ_per_mol": -82.0, "note": "By ωB97M-V, with the thermal terms, it lies under a neighbouring minimum, and so is no barrier from that side.", "centre": "Si8", "centre's_charge": 1.49, "centre's_neighbours": [{"atoms": "Si8–N10", "group": "NH₂(Si), which leaves", "length_ang": 1.91, "bond_order": 0.53, "charge": -0.95, "hydrogen_bonds_accepted": 0}, {"atoms": "Si8–N7", "group": "NH(Si)", "length_ang": 1.713, "bond_order": 0.81, "charge": -1.2, "hydrogen_bonds_accepted": 0, "angle_from_the_leaving_atom": 101}, {"atoms": "Si8–N9", "group": "NH(Si)", "length_ang": 1.719, "bond_order": 0.82, "charge": -1.18, "hydrogen_bonds_accepted": 0, "angle_from_the_leaving_atom": 99}, {"atoms": "Si8–F11", "group": "F", "length_ang": 2.538, "bond_order": 0.11, "charge": -0.6, "hydrogen_bonds_accepted": 2, "angle_from_the_leaving_atom": 171}, {"atoms": "Si8–H23", "group": "H", "length_ang": 1.46, "bond_order": 0.91, "charge": -0.13, "angle_from_the_leaving_atom": 100}], "other_changing_bonds": [{"atoms": "O14–H33", "length_ang": 1.04, "bond_order": 0.63}, {"atoms": "O15–H33", "length_ang": 1.5, "bond_order": 0.21}], "other_imaginary_modes_counted_as_real_per_cm": ["50i"]}, "the products' complex"], "barrier_at_25_C_kJ_per_mol": {"ωB97M-V": 0.0, "PBE0-D3(BJ)": 4.0, "r²SCAN-D4": 0.0, "LC-ωPBE-D3(BJ)": 0.4, "ωB97M-V in C-PCM": 0.1}}, "ways_into_side_wells": [{"from": "the reactants' complex", "to": "an adduct", "point": "saddle 4", "what": "Between the two ends of its descents, Si8–O15 forms.", "unstable_mode_per_cm": "38i", "that_mode_mostly_changes": ["Si8–O15"], "free_energy_at_25_C_kJ_per_mol": {"ωB97M-V": -4.7, "PBE0-D3(BJ)": -8.1, "r²SCAN-D4": -2.9, "LC-ωPBE-D3(BJ)": -12.5, "ωB97M-V in C-PCM": -8.7}, "energy_without_thermal_terms_by_ωB97M-V_kJ_per_mol": -71.4, "centre": "Si8", "centre's_charge": 1.5, "centre's_neighbours": [{"atoms": "Si8–N10", "group": "NH₂(Si), which leaves", "length_ang": 1.825, "bond_order": 0.64, "charge": -0.97, "hydrogen_bonds_accepted": 0}, {"atoms": "Si8–N7", "group": "NH(Si)", "length_ang": 1.696, "bond_order": 0.89, "charge": -1.18, "hydrogen_bonds_accepted": 0, "angle_from_the_leaving_atom": 105}, {"atoms": "Si8–N9", "group": "NH₂(Si)", "length_ang": 1.812, "bond_order": 0.63, "charge": -1.0, "hydrogen_bonds_accepted": 0, "angle_from_the_leaving_atom": 101}, {"atoms": "Si8–O15", "group": "OH₂", "length_ang": 2.965, "bond_order": 0.05, "charge": -0.8, "hydrogen_bonds_accepted": 1, "angle_from_the_leaving_atom": 169}, {"atoms": "Si8–H23", "group": "H", "length_ang": 1.46, "bond_order": 0.92, "charge": -0.1, "angle_from_the_leaving_atom": 110}]}, {"from": "an adduct", "to": "an adduct", "point": "saddle 5", "what": "Between the two ends of its descents, H29 moves from O12 to O14, H32 moves from O14 to F11 and H35 moves from O15 to O12.", "unstable_mode_per_cm": "558i", "that_mode_mostly_changes": ["O15–H35", "O12–H35"], "free_energy_at_25_C_kJ_per_mol": {"ωB97M-V": -32.5, "PBE0-D3(BJ)": -41.0, "r²SCAN-D4": -40.9, "LC-ωPBE-D3(BJ)": -44.6, "ωB97M-V in C-PCM": -36.5}, "energy_without_thermal_terms_by_ωB97M-V_kJ_per_mol": -97.7, "centre": "Si8", "centre's_charge": 1.49, "centre's_neighbours": [{"atoms": "Si8–N10", "group": "NH₂(Si), which leaves", "length_ang": 2.056, "bond_order": 0.41, "charge": -0.96, "hydrogen_bonds_accepted": 0}, {"atoms": "Si8–N7", "group": "NH(Si)", "length_ang": 1.726, "bond_order": 0.82, "charge": -1.18, "hydrogen_bonds_accepted": 0, "angle_from_the_leaving_atom": 91}, {"atoms": "Si8–N9", "group": "NH₂(Si)", "length_ang": 1.859, "bond_order": 0.59, "charge": -0.98, "hydrogen_bonds_accepted": 0, "angle_from_the_leaving_atom": 90}, {"atoms": "Si8–O15", "group": "OH₂", "length_ang": 1.808, "bond_order": 0.51, "charge": -0.77, "hydrogen_bonds_accepted": 0, "angle_from_the_leaving_atom": 172}, {"atoms": "Si8–H23", "group": "H", "length_ang": 1.47, "bond_order": 0.87, "charge": -0.17, "angle_from_the_leaving_atom": 84}], "other_changing_bonds": [{"atoms": "O12–H29", "length_ang": 1.024, "bond_order": 0.66}, {"atoms": "O12–H35", "length_ang": 1.211, "bond_order": 0.41}, {"atoms": "O14–H29", "length_ang": 1.559, "bond_order": 0.18}, {"atoms": "O15–H35", "length_ang": 1.202, "bond_order": 0.42}], "other_imaginary_modes_counted_as_real_per_cm": ["22i"]}], "net_reaction": {"about": "That bond's reaction with the neutral reagent, between separate molecules in the continuum with no explicit water, each at 1 mol/L but for water, which is pure. Against eight measured equilibria, ωB97M-V's net reactions are 28 kJ/mol (109%) too favourable for the four in which HF replaces a borate's OH, and 6 (47%) off on average for the rest. Against the NBS tables (Wagman et al., J. Phys. Chem. Ref. Data 11, Suppl. 2, 1982), ωB97M-V in SMD hydrates a lone HF 14 kJ/mol (43%) too weakly, and a water 4 kJ/mol (16%) too strongly, which by itself makes the side with HF too high.", "smiles": "F + N1[SiH]2N[SiH]3N[SiH]1N[SiH](N2)N3 >> N[SiH]1N[SiH]2N[SiH](F)N[SiH](N1)N2", "free_energy_at_25_C_kJ_per_mol": {"ωB97M-V": -136.7, "PBE0-D3(BJ)": -134.1, "r²SCAN-D4": -146.1, "LC-ωPBE-D3(BJ)": -132.2, "CCSD(T)": -138.2, "ωB97M-V in C-PCM": -137.7}, "energy_without_thermal_terms_by_ωB97M-V_kJ_per_mol": -163.1}, "other_saddles_or_held_points": {"about": "These are the structures' own B3LYP-D4 energies, with no thermal terms, above the reactants' complex. None is on the paths above.", "list": [{"between": ["the products' complex", "an adduct"], "is_a_saddle": true, "energy_kJ_per_mol": -74.9, "changing_bonds_ang": ["Si–N 2.75"]}, {"between": ["an adduct", "an adduct"], "is_a_saddle": true, "energy_kJ_per_mol": 0.5, "changing_bonds_ang": ["Si–F 2.73"]}, {"between": ["the reactants' complex", "an adduct"], "is_a_saddle": true, "energy_kJ_per_mol": 19.4, "changing_bonds_ang": ["Si–F 2.18"]}]}, "starts_in_the_search": 9215, "series": ["SiR with three bridges to the cage Si₄(NH)₆, in which what changes is the group R on the centre", "SiH–NH at a corner of the cage Si₄(NH)₆, whose other corners bear H with each etchant"], "run_times": ["search by a learned potential (OrbMol-v2) plus a model of solvation (35 atoms): 947 s on 32 vCPUs (Intel Xeon).", "convergence of saddles, with the descents to their ends, by B3LYP-D4 in C-PCM water, in PySCF, 10 runs (35 atoms): 616 to 1,759 s each on 16 vCPUs (AMD EPYC, Intel Xeon).", "relaxation of the lowest candidates by B3LYP-D4 in C-PCM water, in PySCF, 3 runs (35 atoms): 641 to 814 s each on 16 vCPUs (AMD EPYC).", "vibrations by B3LYP-D4 in C-PCM water, in PySCF, 8 runs (35 atoms): 1,302 to 1,996 s each on 32 vCPUs (AMD EPYC, Intel Xeon).", "def2-TZVPD single points in PySCF, in four functionals in SMD water, and in ωB97M-V also in C-PCM and a vacuum, 9 runs (35 atoms): 1,038 to 2,067 s each on 8 vCPUs (AMD EPYC, Intel Xeon).", "search by a learned potential (OrbMol-v2) plus a model of solvation, 4 runs (15 to 22 atoms): 116 to 392 s each on 16 vCPUs (AMD EPYC, Intel Xeon).", "relaxation of the lowest candidates by B3LYP-D4 in C-PCM water, in PySCF, 2 runs (20 to 22 atoms): 157 to 331 s each on 8 vCPUs (AMD EPYC).", "vibrations by B3LYP-D4 in C-PCM water, in PySCF, 2 runs (20 to 22 atoms): 500 to 523 s each on 16 vCPUs (AMD EPYC).", "relaxation of the lowest candidates by B3LYP-D4 in C-PCM water, in PySCF, 6 runs (2 to 15 atoms): 12 to 165 s each on 4 vCPUs (AMD EPYC, Intel Xeon).", "vibrations by B3LYP-D4 in C-PCM water, in PySCF, 2 runs (2 to 15 atoms): 7 to 311 s each on 4 vCPUs (AMD EPYC).", "search by a learned potential (OrbMol-v2) plus a model of solvation (2 atoms): 11 s on 4 vCPUs (AMD EPYC).", "def2-TZVPD single points in PySCF, in four functionals in SMD water, and in ωB97M-V also in C-PCM and a vacuum, 4 runs (2 to 22 atoms): 11 to 747 s each on 4 vCPUs (AMD EPYC, Intel Xeon)."]}